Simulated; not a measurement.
{"formula": "Pd(IO3)2", "space_group": "Pbca", "property": "point defect", "of": {"defect": "Mn on Pd's site"}, "method": {"name": "r²SCAN+rVV10 supercell at one k-point, searched from several starting structures in PBEsol, corrected for its size, and set against HSE06's band edges", "program": "VASP 6.6.1, with our DFT code for the band edges and the permittivity, and pydefect 0.10.1 for the correction", "known_error": "Twenty-nine levels of Ti to Cu, nearly all in tetrahedral semiconductors, were 0.2 eV from measured ones on average, but both in gaps of over 3.5 eV were 0.8 too high; formation energies were 0.5 eV off for Schottky and Frenkel pairs, nearly all in halides, and a like calculation of neutral oxygen vacancies was 0.8 eV off."}, "notes": ["Charges from +3 to −3 were calculated, in a supercell of 144 atoms whose images lie 11.9 Å apart. There, at one mean-value k-point, away from Γ, VASP relaxed 50 defect structures with PBEsol, and then, with r²SCAN+rVV10, the best at each charge that the defect held. A relaxation stops, often at its first step in the second functional, once it is predicted to gain under 4 meV more in the first or 8 meV in the second, and that gain is counted. One that runs out of steps may have up to 50 meV left. The size correction (after Kumagai and Oba) uses a static permittivity of 8.5 to 9.7 by axis.", "Only the nearest neighbours are listed, so longer bonds may be left out.", "The remaining notes are on the crystal's structure and ground state.", "In our tests on compounds of Rh, Ir, Pd, Pt or Au with oxygen or a halogen, the gap in r²SCAN+rVV10 was typically 30 to 50% narrower than HSE06's, which may itself be too wide."], "caution": "Some of these results are doubtful; see the notes after them.", "values": {"stable_charges": null, "transition_levels": null, "formation_energy_with_fermi_level_at_valence_band_top_eV": null, "formation_energy_with_fermi_level_in_mid_gap_eV": null}, "structure": {"cell": {"a": 5.858, "b": 5.947, "c": 14.876}, "sites": [["Pd", "4a", 0, 0, 0], ["I", "8c", 0.0355, 0.076, 0.3482], ["O", "8c", 0.1178, 0.6764, 0.6054], ["O", "8c", 0.1849, -0.0138, 0.4495], ["O", "8c", 0.2429, 0.7216, 0.2853]], "relaxed_in": "r²SCAN+rVV10", "starting_structure": "a measured one from the Crystallography Open Database"}, "ground_state": {"method": "r²SCAN+rVV10", "program": "our DFT code", "energy_above_hull_meV_per_atom": 7, "magnetic_order": "none"}, "notes_on_the_results": {"notes": ["The band edges are HSE06's, by our DFT code, 2.9 eV apart. Aligned by the mean electrostatic potential, HSE06's valence-band top lies 0.93 eV below r²SCAN+rVV10's, and its conduction-band bottom 0.60 eV above r²SCAN+rVV10's, whose gap is 1.33 eV with the supercell's settings. These values leave out spin–orbit coupling, which narrows the ground state's gap by 0.04 eV. Unless it is said below, a deep level stays put while those edges move, so its depth changes by that edge's shift.", "The defect's levels aren't settled, since at a charge of +3 a run didn't finish or didn't settle.", "The study goes on without counting those runs of the defect, so none of the numbers below is settled. That leaves no calculated state at a charge of +3, though one there may be stable. It may lie far lower, so any formation energy below may be far too high, and any charge beyond those that were calculated is a guess. As the Fermi level rises through the gap, the defect's charge goes from +1 to 0, then −2. (+1/0) lies 1.38 eV above the valence-band top and 1.48 eV below the conduction-band bottom. (0/−2) isn't settled: at a charge of −1, a further hole may well be held like the one before it, but this method can't show by how much. Whatever that state's energy, the charges 0 and −2 cross 2.51 eV above the valence-band top and 0.34 eV below the conduction-band bottom. The charge of 0 may not be stable at all, since the state at a charge of −1 may lie lower.", "At a charge of +1, with four unpaired electrons and 97% of the atoms' spin on one Mn, it has 4 O at 1.88 to 1.91 Å, where Pd had 4 O at 2.00 Å. At a charge of 0, with five unpaired electrons and 94% of the atoms' spin on one Mn, it has 4 O at 1.98 to 2.03 Å, where Pd had 4 O at 2.00 Å. At a charge of −2, with five unpaired electrons and 91% of the atoms' spin on one Mn, it has 5 O at 1.94 to 2.15 Å, where Pd had 4 O at 2.00 Å, and lies 0.7 Å off the site, and one O atom has moved 1.4 Å off its site.", "Formation energy, not settled: 1.30 eV with the Fermi level in mid-gap (−0.07 eV at the valence-band top and 0.61 eV at the conduction-band bottom), with chemical potentials, counted from the elements at 0 K, of −5.60 eV for Mn and −0.90 eV for Pd, in equilibrium with solid I₂O₅ from the Materials Project, solid PdO from the Materials Project, solid MnO₂ from the Materials Project and solid Pd₂O₃ from OQMD. By these energies the crystal can't form from I₂ and O₂ at 1000 K and 1 bar (−1.06 eV for I and −1.10 eV for O), so, of the growths that its competing phases allow, the one that needs the least of those gases is taken, whether or not it is the best. Where the energy is below zero, the defect would form until it had moved the Fermi level. These energies put the crystal 7 meV per atom above its competing phases of other formulas, which is within the functional's error, so it is taken as level with them, which narrows the chemical potentials' range or fixes them.", "At a charge of +1 the defect can capture an electron from the conduction-band bottom, which frees 1.48 eV. Its luminescence isn't settled, since its levels aren't, so these numbers are only for information. The atoms then move, by 2.4 amu^½ Å in mass-weighted distance, and give 0.57 eV to phonons, so the emission peaks at 0.91 eV. Of that relaxation, 0.11 eV is the correction for the cell's size, mostly for the ions' polarisation beyond it. The motion and its forces are only those within the cell. By the forces that set off that motion, the phonons' mean energy is 57 meV, and so the Huang–Rhys factor is 9.9. That makes the band 0.43 eV wide at half its height in the cold, and 0.47 eV at 300 K. The two states' parabolas cross 0.36 eV up, which is the classical barrier to capture without light. Any error in HSE06's gap passes into these energies.", "At a charge of +1 and −3 at least one starting structure didn't settle, or rearranged the whole cell, and is left out. Where Mn has a partly filled d or f shell, its levels are less sure, since r²SCAN misplaces such a shell.", "These further numbers aren't settled. By r²SCAN+rVV10's own states, at +1, 0, −1, −2 and −3, (−1/−2) lies 0.50 eV inside the valence band."]}, "run_times": {"this_property": ["Our DFT code, r²SCAN single point (36 atoms, 18 k-points): 19 s on 4 vCPUs (AMD EPYC).", "Our DFT code, r²SCAN single point (36 atoms, 80 k-points): 33 s on 16 vCPUs (Intel Xeon).", "Our DFT code, r²SCAN single point with band energies, 3 runs (36 atoms, 18 k-points): from 10 s (bands at 10 k-points) to 27 s (bands at 50 k-points) on 16 vCPUs, summing to 51 s.", "Our DFT code, HSE06 single point with band energies (36 atoms, 36 k-points, bands at 4 k-points): 7.5 min on 32 vCPUs (Intel Xeon).", "Our DFT code, r²SCAN single point with band energies (36 atoms, 36 k-points, bands at 4 k-points): 29 s on 16 vCPUs (Intel Xeon).", "Our DFT code, r²SCAN DFPT Γ-point phonons, permittivity and Born charges with their ground state (36 atoms, 32 k-points, further k-points of its own for the field's response): 3.0 min on 16 vCPUs (AMD EPYC).", "pydefect, finite-size charge corrections, 50 runs: 2 to 4 s each on 4 vCPUs, summing to 2.2 min.", "Its runs, timed or not, include those on the perfect crystal, and any on an element, but not those behind its hull of competing phases."]}}